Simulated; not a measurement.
{"formula": "Sc5TiCu4", "space_group": "P4/mmm", "property": "magnetic moments under pressure", "method": {"name": "r²SCAN, from cells of slightly less and more volume with the shape and atoms relaxed, at 0 K", "program": "dft", "known_error": "In our tests of r²SCAN on three strongly magnetic metals, the net moment's fall with pressure was within 12% of the measured one in two of them, but three times too small in YFe₂, and in 29 crystals whose d ln m/d ln V was 1 or more, another meta-GGA found no magnetic order in half, and typically differed by a factor of two in the rest."}, "notes": ["The remaining notes are on the crystal's structure and ground state.", "r²SCAN can give a metal moments that are too large, or that the real one lacks, and can choose the wrong order."], "values": {"log_moment_slope_with_log_volume": 1.55, "hydrostatic_bulk_modulus_GPa": 87.2}, "structure": {"cell": {"a": 3.215, "c": 17.253}, "sites": [["Sc", "1a", 0, 0, 0], ["Sc", "2g", 0, 0, 0.1892], ["Sc", "2g", 0, 0, 0.3797], ["Ti", "1d", 0.5, 0.5, 0.5], ["Cu", "2h", 0.5, 0.5, 0.0938], ["Cu", "2h", 0.5, 0.5, 0.2842]], "relaxed_in": "r²SCAN", "starting_structure": "a calculated one from the Alexandria database"}, "ground_state": {"method": "r²SCAN", "program": "dft", "energy_above_hull_meV_per_atom": 37, "magnetic_order": "antiferromagnetic"}, "notes_on_the_results": {"notes": ["With 2% less and more volume (steps of 0.02 in ln V), and the shape and atoms relaxed, in the same magnetic order, the pressure changes by +1.81 and −1.68 GPa, which is a bulk modulus of 87.2 GPa. Each 1% of volume changes a by 0.32% and c by 0.35%.", "The integral of the spin density's size, which is 0.21 μB per atom, changes by −3.19% when squeezed and by +3.01% when stretched, so d ln m/d ln V is 1.55."]}, "run_times": {"this_property": ["r²SCAN relaxation in a fixed cell, 7 runs (20 atoms, 256 k-points, spin-polarised): from 30 s (2 steps) to 2.1 min (3 steps) on 16 vCPUs, summing to 6.9 min."]}}